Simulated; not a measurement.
{"formula": "CdS", "space_group": "P6_3mc", "property": "a dopant's or impurity's charge states, levels and formation energy", "of": {"defect": "Br on S's site"}, "series": ["Guests on S's site in CdS (P6_3mc)", "Br on S's site in different crystals"], "results": {"r²SCAN+rVV10": {"method": {"name": "r²SCAN+rVV10 supercell at one k-point, searched from several starting structures in PBEsol, corrected for its size, and set against HSE06's band edges, with the energies of the states that are stable or nearly so from a larger supercell of 96 atoms", "program": "VASP 6.6.1 for the supercells and the alignment of the band edges, and our DFT code for the host's permittivities, gap in HSE06 and competing phases, with our own scripts for the search, the relaxations and the size correction", "known_error": "As it's run here, 16 levels of single donors were 0.12 eV from measured ones on average, or 39% of their mean depth. It gave no value for 4 more, which may be the harder ones. The tests of the method as it's run here weren't blind: the calculation, and our rules for which values count, were refined after results on those cases had been seen, though nothing was fitted to them. With earlier builds and no larger supercell, a blind test missed our pass mark on 20 donors, whose depths were 0.15 eV from measured ones on average (75% of the mean depth). Formation energies were checked only for 8 interstitial 3d metals in Si, and were 0.43 eV (16%) from measured ones on average, and mostly too low.", "formation_energies": "They are VASP's, all lowered by 0.01 eV, which is our DFT code's difference from it on single points at a charge of +1, each with its own elements. That is because VASP's PAW files here are lighter."}, "values": {"host_band_gap_in_HSE06_eV": 2.23, "stable_charges": [1, 0], "transition_levels": [{"charges": "+1/0", "rests_on": "a hydrogen-like model with r²SCAN's band mass", "above_valence_band_eV": 2.2, "below_conduction_band_eV": 0.03, "kind": "shallow donor"}], "formation_energy_with_fermi_level_at_valence_band_top_eV": {"+1": -1.41, "0": 0.79}, "formation_energy_with_fermi_level_in_mid_gap_eV": -0.29, "growth_for_these_energies": {"favours_the_defect": "most", "chemical_potentials_from_elements_at_0_K_eV": {"Br": -1.57, "S": -1.57}, "in_equilibrium_with": ["elemental Cd", "solid CdBr₂ from the Materials Project"]}}, "bader_charges": {"method": "Bader's partition of r²SCAN+rVV10's density in our DFT code, on VASP's structures and spins, in units of e. They are usually much smaller than formal charges.", "by_the_cell's_charge": {"+1": {"guest": -0.57, "atom_that_it_replaces": -0.94, "nearest_neighbours": [{"element": "Cd", "count": 4, "mean_charge": 0.95, "in_the_perfect_crystal": 0.94}]}}}, "second_code": {"method": "Our DFT code repeated the stable states in r²SCAN+rVV10 as single points on VASP's structures and spins, with its own PAW files and its own energies of the elements. It then searched each for a lower electronic state, with the spin free and the atoms held. The structures, the band edges, any change in a larger supercell and any hydrogen-like estimate are taken from the first calculation, so those aren't checked.", "formation_energy_from_the_elements_in_mid_gap": {"VASP_eV": -0.28, "dft_eV": -0.29, "difference_as_percent": -3.2}, "search_by_charge": {"+1": "It found no state more than 0.05 eV lower."}}}, "HSE06": {"method": {"name": "HSE06 supercell at one k-point, with the atoms relaxed from where r²SCAN+rVV10 left them after a search in PBEsol, and corrected for its size, with r²SCAN+rVV10's changes of energy in a larger supercell of 96 atoms", "program": "Our DFT code, after the semilocal runs in VASP 6.6.1, with our own scripts for the search, the relaxations and the size correction", "known_error": "As it's run here, 19 levels of single donors were 0.10 eV from measured ones on average, or 32% of their mean depth. It gave no value for 1 more, which may be the harder ones. The tests of the method as it's run here weren't blind: the calculation, and our rules for which values count, were refined after results on those cases had been seen, though nothing was fitted to them. With an earlier build of VASP, no larger supercell and the atoms held, a blind test missed our pass mark on 20 donors, whose depths were 0.13 eV from measured ones on average (59% of the mean depth)."}, "values": {"host_band_gap_eV": 2.23, "stable_charges": [1, 0], "transition_levels": [{"charges": "+1/0", "rests_on": "a hydrogen-like model with r²SCAN's band mass", "above_valence_band_eV": 2.2, "below_conduction_band_eV": 0.03, "kind": "shallow donor"}]}}, "DD-RSH-CAM": {"method": {"name": "DD-RSH-CAM supercell at one k-point, with the atoms relaxed from where r²SCAN+rVV10 left them after a search in PBEsol, and corrected for its size, with r²SCAN+rVV10's changes of energy in a larger supercell of 96 atoms", "program": "Our DFT code, after the semilocal runs in VASP 6.6.1, with our own scripts for the search, the relaxations and the size correction", "known_error": "As it's run here, 20 levels of single donors were 0.15 eV from measured ones on average, or 50% of their mean depth, and mostly too deep. The tests of the method as it's run here weren't blind: the calculation, and our rules for which values count, were refined after results on those cases had been seen, though nothing was fitted to them. With an earlier build of VASP, no larger supercell and the atoms held, a blind test missed our pass mark on 17 donors, whose depths were 0.19 eV from measured ones on average (79% of the mean depth)."}, "values": {"host_band_gap_eV": 2.81, "stable_charges": [1, 0], "transition_levels": [{"charges": "+1/0", "rests_on": "a hydrogen-like model with r²SCAN's band mass", "above_valence_band_eV": 2.78, "below_conduction_band_eV": 0.03, "kind": "shallow donor"}]}}}, "agreement": "The functionals r²SCAN+rVV10, HSE06 and DD-RSH-CAM agree that this defect can turn positive (a donor level), and that it is stable at a charge of +1 and 0. A level counts here however deep it is, and needn't dope the crystal. The one level that can be compared is (+1/0): r²SCAN+rVV10, HSE06 and DD-RSH-CAM make it shallow by the same hydrogen-like model, and differ by under 1% of the gap. These results aren't independent: the hybrids start from r²SCAN+rVV10's structures and spins, or from each other's, and try no other charge, and r²SCAN+rVV10 takes HSE06's band edges.", "formation_energy_from_the_elements_in_mid_gap": {"about": "The guest comes from its element at 0 K, and any atom that it replaces returns to its own, so no compound limits their chemical potentials. The Fermi level is in the middle of HSE06's gap, and each method has its own lowest charge there. The elements have r²SCAN's structures and magnetic orders in each method, but for weak moments and moves worth under 0.05 eV, and any change that r²SCAN found in a larger supercell is added in each. Unless it's noted otherwise, the r²SCAN and rev-vdW-DF2 values are VASP's, shifted by our DFT code's difference from it on single points in r²SCAN. The HSE06 value comes from the same code and supercells as its levels, with no dispersion forces. The rev-vdW-DF2 value comes from single points in VASP on r²SCAN's structures and spins, at each charge within 0.5 eV of the lowest in r²SCAN. HSE06's and rev-vdW-DF2's formation energies haven't been checked against measurements.", "r²SCAN+rVV10": {"program": "VASP, shifted towards our DFT code", "charge": 1, "energy_eV": -0.29}, "HSE06": {"program": "our DFT code", "charge": 1, "energy_eV": -0.35, "by_charge_with_fermi_level_at_valence_band_top_eV": {"+1": -1.46}}, "rev-vdW-DF2": {"program": "VASP, shifted towards our DFT code", "charge": 1, "energy_eV": -0.2}, "agreement": {"on_the_sign": "they agree", "spread_eV": 0.15, "spread_as_percent_of_the_mean_size": 54}}, "explaining_quantities": {"about": "These are for the first supercell, and the charges that came out stable, except those whose energy is only an estimate. Each functional relaxes from the last one's structure, and stops once it's predicted to gain under 8 meV more (16 in r²SCAN, after its first step), so distances may be a few hundredths of an Å off its own minimum, or still the last one's. One k-point can split bonds that should be equal, by as much as 6% for a soft centre in a narrow gap, and so a splitting of that size doesn't show a real distortion. A guest's move off its site may be false too. Orbitals are Kohn–Sham ones at the supercell's one k-point, which misses the band edges, and count from that functional's own valence-band top with no correction for the cell's charge, so they aren't transition levels. The nearest atoms needn't all be bonded.", "host_band_edges_on_r²SCAN+rVV10's_structure_with_the_mean_potentials_aligned": {"r²SCAN+rVV10": {"valence_band_top_eV": 0.0, "conduction_band_bottom_eV": 1.6}, "HSE06": {"valence_band_top_eV": -0.38, "conduction_band_bottom_eV": 1.85}}, "host_static_permittivity_in_r²SCAN_principal_values": [8.5, 8.5, 9.1], "r²SCAN+rVV10": {"moments_and_shares": "within VASP's atomic spheres", "nearest_atoms_of_the_replaced_atom_Å": {"Cd": [2.53, 2.53, 2.53, 2.54]}, "by_charge": {"+1": {"no_atom_moved_in_this_functional": true, "nearest_atoms_Å": {"Cd": [2.82, 2.82, 2.84, 2.85]}, "guest_off_its_site_Å": 0.02, "largest_move_of_a_host_atom_Å": 0.33, "the_cell's_moment_μB": 0, "highest_filled_orbital": {"eV": -0.24, "percent_on_the_guest": 1}, "lowest_empty_orbital": {"eV": 2.45, "percent_on_the_guest": 2}}}}, "HSE06": {"moments_and_shares": "Hirshfeld's and Voronoi's, in our DFT code", "nearest_atoms_of_the_replaced_atom_Å": {"Cd": [2.53, 2.53, 2.53, 2.54]}, "by_charge": {"+1": {"no_atom_moved_in_this_functional": true, "nearest_atoms_Å": {"Cd": [2.82, 2.82, 2.84, 2.85]}, "guest_off_its_site_Å": 0.02, "largest_move_of_a_host_atom_Å": 0.33, "the_cell's_moment_μB": 0, "highest_filled_orbital": {"eV": -0.26, "percent_on_the_guest": 1}, "lowest_empty_orbital": {"eV": 3.09, "percent_on_the_guest": 2}}}}, "DD-RSH-CAM": {"moments_and_shares": "Hirshfeld's and Voronoi's, in our DFT code", "nearest_atoms_of_the_replaced_atom_Å": {"Cd": [2.53, 2.53, 2.53, 2.54]}, "by_charge": {"+1": {"no_atom_moved_in_this_functional": true, "nearest_atoms_Å": {"Cd": [2.82, 2.82, 2.84, 2.85]}, "guest_off_its_site_Å": 0.02, "largest_move_of_a_host_atom_Å": 0.33, "the_cell's_moment_μB": 0, "highest_filled_orbital": {"eV": -0.27, "percent_on_the_guest": 1}, "lowest_empty_orbital": {"eV": 3.71, "percent_on_the_guest": 2}}}}}, "structure": {"host": {"relaxed_in": "r²SCAN+rVV10", "relaxed_by": "our DFT code", "cell": {"a": 4.144, "c": 6.736}, "sites": [["Cd", "2b", "1/3", "2/3", 0], ["S", "2b", "1/3", "2/3", 0.3768]], "starting_structure": "a measured one from the Crystallography Open Database"}, "defect_in_r²SCAN+rVV10": {"supercell_vectors_Å": [[8.287, 0.0, -6.736], [-4.144, 7.177, -6.736], [4.144, 7.177, 6.736]], "the_16_nearest_atoms_from_the_guest_by_charge_Å": {"+1": [["Cd", 0.0, 2.66, 0.93], ["Cd", -2.31, -1.33, 0.93], ["Cd", 2.32, -1.34, 0.94], ["Cd", -0.02, -0.01, -2.85], ["S", -0.01, 2.42, -3.37], ["S", 2.09, -1.23, -3.37], ["S", -0.02, 2.39, 3.41], ["S", 2.06, -1.21, 3.41], ["S", 2.11, 3.59, 0.0], ["S", 2.06, -3.62, 0.0], ["S", -4.17, 0.03, -0.01], ["S", -2.12, -1.23, -3.37], ["S", -2.06, -3.62, 0.01], ["S", -2.1, 3.61, 0.01], ["S", 4.18, 0.02, 0.01], ["S", -2.1, -1.22, 3.41]]}}}, "notes": {"on all the methods": ["Charges from +1 to −1 were calculated, in a supercell of 48 atoms whose images lie 10.7 Å apart. There, at one mean-value k-point, away from Γ, VASP relaxed 16 defect structures with PBEsol, and then, with r²SCAN+rVV10, the best at each charge that the defect held. A relaxation stops, often at its first step in the second functional, once it is predicted to gain under 4 meV more in the first or 8 meV in the second (16 after its first step), and that gain is counted. One that runs out of steps may have up to 50 meV left. The size correction (after Kumagai and Oba) uses a static permittivity of 8.5 to 9.1 by axis. Of the structures in PBEsol, 4 began from random distortions, at a charge of +1. Where PBEsol left other forms near the best there, the lowest few were relaxed in r²SCAN+rVV10 too. Last, one in PBEsol began from the best structure of a nearby charge. That stage found no clearly lower state that is counted.", "At a charge of +1, it has 4 Cd at 2.82 to 2.85 Å, where S had 4 Cd at 2.53 Å.", "At a charge of −1 the extra electrons spread widely from each of the search's usual starting structures that settled in PBEsol, whose conduction band lies too low. So four distorted starting structures were relaxed again at a k-point where that band lies 0.78 eV higher. The lowest structure that kept those electrons localised was relaxed in r²SCAN+rVV10 at the usual k-point, and kept them there too.", "Only the nearest neighbours are listed, so longer bonds may be left out.", "Every value leaves out spin–orbit coupling, which in r²SCAN+rVV10 hardly changes the host's gap.", "The host was relaxed with its symmetry kept. On a coarser k-mesh that both codes took, VASP's gap with the supercell's PAW files differs from our DFT code's in HSE06 by −0.007 eV (−0.3%), and in DD-RSH-CAM by +0.011 eV (+0.4%).", "DD-RSH-CAM's share of exact exchange comes from the electronic permittivity in r²SCAN, and wasn't made self-consistent. Fitted to the screening in the random-phase approximation on r²SCAN's bands, its inverse range is 1.25 Å⁻¹.", "The search can still miss a lower structure. In 91 settled defects of a random sample, twelve further random starting structures at each charge that they held lowered the least energy at some Fermi level by over 0.1 eV in 11, in r²SCAN's first supercell. The median of those falls was 0.4 eV (17% of the gap), and the largest 1.9 eV. Counting unstable charges too, 27 of 424 states fell by over 0.1 eV. This record's values include no such further random structures.", "To scale any error here, 0.1 eV is 4.5% of this crystal's gap in HSE06. The tests and other runs of ours that the methods' notes cite mostly used earlier builds of the programs."], "on r²SCAN+rVV10": ["Aligned by the mean electrostatic potential, HSE06's valence-band top lies 0.38 eV below r²SCAN+rVV10's, and its conduction-band bottom 0.26 eV above r²SCAN+rVV10's, whose gap is 1.60 eV with the supercell's settings. Unless it is said below, a deep level stays put while those edges move, so its depth changes by that edge's shift.", "With r²SCAN+rVV10, VASP also relaxed the states that are stable or nearly so in a larger supercell, of 96 atoms whose images lie 13.5 Å apart, and corrected them likewise. That changed their energies by −0.01 eV at +1. The results include those changes, while the structures are the first cell's. Any other charge takes the change of the nearest one that was repeated. Counting from the valence-band top, the first cell alone gave (+1/0) shallow, about 0.03 eV from the conduction-band bottom by a hydrogen-like model.", "The level (+1/0) is shallow: no deeper state of its electron was found by a search that began in PBEsol, and a hydrogen-like model with a calculated band mass of 0.17 free-electron masses binds it by roughly 0.03 eV.", "With the Fermi level at the valence-band top, the formation energy is 4.17 eV at a charge of −1. By these runs that charge is never stable, and in a larger cell the defect may not keep it.", "Br₂ is taken as no richer than at 1000 K and 1 bar, and all else is at 0 K. With the Fermi level less than 1.41 eV above the valence-band top its energy is below zero, so it would form until it had pushed the Fermi level back.", "The chemical potentials rest on energies at 0 K in r²SCAN+rVV10, by our DFT code, of the elements, the host and any competing phases, each relaxed within its symmetry and searched for lower magnetic states in small cells. Those phases were picked from lists of known and predicted crystals by earlier calculations and learned potentials' estimates, so one may have been missed. Unmeasured cells that seem to be only the host with a little of the guest weren't counted."], "on HSE06": ["Our DFT code then relaxed the perfect cell and three of the defect's structures in HSE06, on the same lattice but without dispersion forces. The perfect cell's atoms hardly moved. The valence-band top and the gap of 2.23 eV are HSE06's by our DFT code for the crystal's own cell, whose atoms were relaxed likewise, but on a k-mesh and with its symmetry kept. That hardly changed the gap.", "At each structure's end our DFT code searched for a lower electronic state, with the net spin free. The atoms were held in that search, so it can miss a state that is lower only once they have moved. For the states that count it found none more than 0.03 eV lower.", "With r²SCAN+rVV10, VASP also relaxed the states that are stable or nearly so in a larger supercell, of 96 atoms whose images lie 13.5 Å apart, and corrected them likewise. That changed their energies by −0.01 eV at +1. HSE06 wasn't run in that cell, and its energies at those charges are given the same changes. Any other charge takes the change of the nearest one that was repeated.", "As the Fermi level rises through the gap, the defect's charge goes from +1 to 0. (+1/0) is shallow: no deeper state of its electron was found, and a hydrogen-like model with a calculated band mass of 0.17 free-electron masses binds it by roughly 0.03 eV. No negative state was found to be stable in the gap.", "Counting from the valence-band top, the study from r²SCAN+rVV10's energies, in the same gap, has (+1/0) shallow, about 0.03 eV from the conduction-band bottom by a hydrogen-like model.", "In HSE06 some of the charge is in a band at a charge of 0, so that state is left out.", "The defect's own relaxation in HSE06 gained 0.00 eV at +1 and 0.03 eV at −1.", "These further numbers aren't settled. A state at a charge of 0 isn't counted, since some of the charge is in a band. If it is counted, then by HSE06's own states, at +1, 0 and −1, (+1/0) lies 0.61 eV inside the conduction band. The energy of so spread an electron depends on the cell. At its one k-point, the perfect crystal's lowest empty level lies 0.93 eV above the conduction-band bottom, and the electron gains up to 0.11 eV by exchange with itself.", "A shallow level's depth isn't the hybrid's own, since the model takes the mass and permittivity that the study in r²SCAN used."], "on DD-RSH-CAM": ["Our DFT code then relaxed the perfect cell and three of the defect's structures in DD-RSH-CAM, on the same lattice but without dispersion forces. The perfect cell's atoms hardly moved. The valence-band top and the gap of 2.81 eV are DD-RSH-CAM's by our DFT code for the crystal's own cell, whose atoms were relaxed likewise, but on a k-mesh and with its symmetry kept. That hardly changed the gap. DD-RSH-CAM's share of exact exchange falls from 100% at short range to 18% at long range, which is the inverse of the crystal's electronic permittivity, and is half way between at 0.4 Å.", "At each structure's end our DFT code searched for a lower electronic state, with the net spin free. The atoms were held in that search, so it can miss a state that is lower only once they have moved. For the states that count it found none more than 0.03 eV lower.", "With r²SCAN+rVV10, VASP also relaxed the states that are stable or nearly so in a larger supercell, of 96 atoms whose images lie 13.5 Å apart, and corrected them likewise. That changed their energies by −0.01 eV at +1. DD-RSH-CAM wasn't run in that cell, and its energies at those charges are given the same changes. Any other charge takes the change of the nearest one that was repeated.", "As the Fermi level rises through the gap, the defect's charge goes from +1 to 0. (+1/0) is shallow: no deeper state of its electron was found, and a hydrogen-like model with a calculated band mass of 0.17 free-electron masses binds it by roughly 0.03 eV. No negative state was found to be stable in the gap.", "Counting from the valence-band top, the study from r²SCAN+rVV10's energies, in HSE06's gap of 2.2 eV, has (+1/0) shallow, about 0.03 eV from the conduction-band bottom by a hydrogen-like model.", "In DD-RSH-CAM some of the charge is in a band at a charge of 0, so that state is left out.", "The defect's own relaxation in DD-RSH-CAM gained 0.00 eV at +1 and 0.04 eV at −1.", "These further numbers aren't settled. A state at a charge of 0 isn't counted, since some of the charge is in a band. If it is counted, then by DD-RSH-CAM's own states, at +1, 0 and −1, (+1/0) lies 0.44 eV inside the conduction band. The energy of so spread an electron depends on the cell. At its one k-point, the perfect crystal's lowest empty level lies 0.98 eV above the conduction-band bottom, and the electron gains up to 0.31 eV by exchange with itself.", "A shallow level's depth isn't the hybrid's own, since the model takes the mass and permittivity that the study in r²SCAN used."]}, "run_times": ["HSE06 single point, with a search for lower states, in our DFT code (48 atoms): 164 s on 8 vCPUs (AMD EPYC).", "HSE06 relaxation, with a search for lower states, in our DFT code, 4 runs (48 atoms): 53 to 248 s each on 8 vCPUs (AMD EPYC, Intel Xeon).", "HSE06 band edges of the host in our DFT code (4 atoms): 5 s on 16 vCPUs (AMD EPYC).", "HSE06 relaxation of the host's own cell in our DFT code (4 atoms): 7 s on 8 vCPUs (AMD EPYC).", "DD-RSH-CAM single point, with a search for lower states, in our DFT code (48 atoms): 169 s on 8 vCPUs (AMD EPYC).", "DD-RSH-CAM relaxation, with a search for lower states, in our DFT code, 4 runs (48 atoms): 79 to 384 s each on 8 vCPUs (AMD EPYC).", "DD-RSH-CAM band edges of the host in our DFT code (4 atoms): 6 s on 16 vCPUs (AMD EPYC).", "DD-RSH-CAM relaxation of the host's own cell in our DFT code (4 atoms): 24 s on 8 vCPUs (Intel Xeon).", "HSE06 single point of a reference in our DFT code, 2 runs (4 to 32 atoms): 9 to 44 s each on 8 vCPUs (AMD EPYC).", "r²SCAN+rVV10 single point, with a search for lower states, in our DFT code, 2 runs (48 atoms): 30 to 80 s each on 8 vCPUs (AMD EPYC, Intel Xeon).", "r²SCAN+rVV10 single point of a reference in our DFT code, 2 runs (4 to 32 atoms): 3 to 6 s each on 8 vCPUs (AMD EPYC)."]}